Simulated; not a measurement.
{"formula": "Ca3Mg11", "space_group": "Immm", "property": "orbital make-up of the electronic states", "method": {"name": "r²SCAN, with Löwdin's projections of the states", "program": "our DFT code", "known_error": "In our tests on 61 crystals, our DFT code and VASP agreed within 0.05 eV on a centre and 1 point on a share nine times in ten, but another choice of orbitals often changes a share by 10 to 60% of itself, and typically moves a centre by 0.1 eV, or by 0.3 for an early metal's d and 0.7 for a metal's p."}, "notes": ["Our DFT code projects the states on free atoms' orbitals, made orthogonal by Löwdin's method, and our own script averages over energy, so counts and shares are approximate.", "Densities of states are of both spins, and are converged to about 5%, except beside narrow peaks and in dips. Those at the Fermi level are averaged over about 0.1 eV, so beside a steep edge they take in its tail.", "The empty d shell of Ca is projected on for the shares, and not for the counts.", "The d shell of Ca is wide enough to take in part of the neighbours' states, so its weight at the Fermi level can be too high."], "caution": "Some of these results are doubtful; see the notes after them.", "values": {"states_at_the_fermi_level_per_eV_per_atom": 0.57, "mean_states_per_eV_per_atom_in_ranges_from_the_fermi_level": {"−1.5 to 0 eV": 0.5, "−0.3 to 0 eV": 0.57, "0 to 0.3 eV": 0.51, "0 to 1.5 eV": 0.51}, "shares_at_the_fermi_level_percent": {"Ca 3d": 31, "the rest": 69}, "states_at_the_fermi_level_per_eV_per_atom_of_its_element": {"Ca 3d": 0.82}}, "structure": {"cell": {"a": 5.071, "b": 10.306, "c": 14.631}, "sites": [["Ca", "2a", 0, 0, 0], ["Ca", "4i", 0, 0, 0.2945], ["Mg", "2d", 0.5, 0, 0.5], ["Mg", "4h", 0, 0.1785, 0.5], ["Mg", "8l", 0, 0.2838, 0.1293], ["Mg", "8l", 0, 0.3552, 0.3324]], "relaxed_in": "r²SCAN", "starting_structure": "a calculated one from the Alexandria database"}, "ground_state": {"method": "r²SCAN", "program": "our DFT code", "energy_above_hull_meV_per_atom": 81, "magnetic_order": "none"}, "notes_on_the_results": {"notes": ["This analysis names no shell of its elements.", "Within 1.5 eV of the Fermi level the density of states, per eV and atom and averaged over about 0.1 eV, is highest (0.57) at the Fermi level. Within 1.5 eV of the Fermi level it is lowest (0.41) at −1.30 eV.", "The rest of the states lies in shells that aren't named, such as most elements' outer s, or in no orbital, as between the atoms. At the Fermi level it is so large that the named shells are a poor description. Most metals' empty p shells aren't projected on, so their neighbours' counts and shares take in part of that weight."]}, "run_times": {"this_property": ["Our DFT code, r²SCAN single point with density of states (14 atoms, 8×8×8 k-mesh, 15×15×15 k-mesh for the density of states): 71 s on 16 vCPUs (AMD EPYC)."]}}